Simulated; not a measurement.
{"formula": "Mn2Co2NiPtAl2", "space_group": "P-4m2", "property": "plasma frequency and Fermi velocity", "method": {"name": "r²SCAN", "program": "The DFT code and BoltzTraP2 26.3.1", "known_error": "In our tests on 28 metals, its plasma frequencies missed the measured ones by 13% in the median and were mostly too high, most of all in the magnets Fe and FeSn, at 1.7 and 2.6 times the measured."}, "notes": ["BoltzTraP2 interpolated the bands from 468 irreducible k-points. The sums over the Fermi surface are at 300 K, without spin–orbit coupling. The plasma frequency is Drude's, unscreened. All electrons are taken to have one mean free path λ, which isn't calculated. Correlations that make electrons heavier are left out.", "These are the figures of the magnetic order that is given, and can change much with that order.", "The remaining notes are on the crystal's structure and ground state.", "r²SCAN puts the magnetic metals Cr, Fe and Co too low in energy beside many of their compounds, so one that has been made can seem unstable, most of all where that element is among its competing phases.", "r²SCAN can give a metal moments that are too large, or that the real one lacks, and can choose the wrong order."], "values": {"plasma_frequency_eV": 5.04, "rms_fermi_velocity_1e5_m_per_s": 7.8, "resistivity_times_mean_free_path_1e-16_ohm_m2": 15.5, "lowest_plasma_frequency_eV": 5.0, "highest_plasma_frequency_eV": 5.11, "resistivity_times_mean_free_path_along_best_axis_1e-16_ohm_m2": 15.4, "resistivity_times_mean_free_path_along_worst_axis_1e-16_ohm_m2": 15.7, "spin_polarisation_of_current_percent": 100}, "structure": {"cell": {"a": 4.127, "c": 5.878}, "sites": [["Mn", "2g", 0, 0.5, 0.2367], ["Co", "1a", 0, 0, 0], ["Co", "1c", 0.5, 0.5, 0.5], ["Ni", "1b", 0.5, 0.5, 0], ["Pt", "1d", 0, 0, 0.5], ["Al", "2g", 0, 0.5, 0.7569]], "relaxed_in": "r²SCAN", "starting_structure": "a calculated one from the Open Quantum Materials Database"}, "ground_state": {"method": "r²SCAN", "program": "dft", "energy_above_hull_meV_per_atom": 8, "magnetic_order": "ferromagnetic"}, "notes_on_the_results": {"notes": ["The plasma frequency is 5.00 eV in the ab plane and 5.11 along c, with a root mean square of 5.04.", "The resistivity times λ is 15.4 × 10⁻¹⁶ Ω m² in the ab plane and 15.7 along c, with a harmonic mean of 15.5.", "The mean plasma frequency is 5.03 eV for the majority spin and 0.14 eV for the minority spin, which add in squares. In these sums the two spins have 0.19 and 0.01 states per eV and atom, with root-mean-square velocities of 7.91 and 1.32 × 10⁵ m/s. With one relaxation time, the current's spin polarisation is 100%, in favour of the majority spin."]}, "run_times": {"this_property": ["r²SCAN single point with band energies, 5 runs (8 atoms, 864 k-points, spin-polarised): from 14 s (bands at 84 k-points) to 37 s (bands at 320 k-points) on 16 vCPUs (AMD EPYC), summing to 2.2 min.", "BoltzTraP2, band interpolation and Boltzmann transport, 3 runs (8 atoms, 9 bands): from 16 s (84 irreducible k-points) to 19 s (468 irreducible k-points) on 4 vCPUs (AMD EPYC), summing to 54 s.", "Together these used 39 vCPU-minutes."]}}